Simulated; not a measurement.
{"formula": "CuGa6", "space_group": "Cmcm", "property": "electric field gradients and quadrupole couplings", "method": {"name": "r²SCAN", "program": "dft", "known_error": "In our tests on 74 crystals, 83 quadrupole couplings of various elements lay typically 10% from the measured ones, and within 25% four times in five, though small ones can be far off."}, "notes": ["The gradients are for atoms at rest. Vzz is the tensor's principal value of largest size. A coupling is the size of eQVzz/h, for the isotope's tabulated quadrupole moment Q (Stone, IAEA, INDC(NDS)-0833, 2021). A site's number counts its element's sites in the structure's order."], "caution": "Some of these results are doubtful; see the notes after them.", "structure": {"cell": {"a": 7.408, "b": 8.309, "c": 7.769}, "sites": [["Cu", "4c", 0, 0.1125, 0.25], ["Ga", "8e", 0.1907, 0, 0], ["Ga", "8f", 0, 0.3238, 0.0127], ["Ga", "8g", 0.212, 0.7771, 0.25]], "relaxed_in": "r²SCAN", "starting_structure": "a calculated one from the Alexandria database"}, "values": {"sites": {"Cu": {"Vzz_1e21_V_per_m2": 0.96, "asymmetry": 0.85, "Vzz_axis": "along b", "isotope": "63Cu", "quadrupole_coupling_size_MHz": 5.1, "highest_NQR_line_MHz": 2.84}, "Ga1": {"Vzz_1e21_V_per_m2": -2.46, "asymmetry": 0.88, "isotope": "69Ga", "quadrupole_coupling_size_MHz": 10.2, "highest_NQR_line_MHz": 5.71}, "Ga2": {"Vzz_1e21_V_per_m2": 3.04, "asymmetry": 0.09, "isotope": "69Ga", "quadrupole_coupling_size_MHz": 12.6, "highest_NQR_line_MHz": 6.3}, "Ga3": {"Vzz_1e21_V_per_m2": 3.43, "asymmetry": 0.7, "isotope": "69Ga", "quadrupole_coupling_size_MHz": 14.2, "highest_NQR_line_MHz": 7.64}}}, "ground_state": {"method": "r²SCAN", "program": "dft", "energy_above_hull_meV_per_atom": 86, "magnetic_order": "none"}, "notes_on_the_results": {"notes": ["At Cu, a coarser mesh of k-points changes the gradient by 6%.", "By Löwdin's projections, Cu's d orbitals hold 9.67 electrons, and dxy + dx²−y² − (dxz + dyz)/2 − dz² is −0.02, with z along the axis of Vzz. These counts move charge from anions to cations, so they compare only between sites with like neighbours, and to about 0.03 electron. A positive imbalance makes Vzz more positive, but uneven p orbitals, which aren't counted, often outweigh it.", "At Ga1, Ga2 and Ga3, a coarser mesh of k-points may change the gradient by up to a quarter, or by 0.04 × 10²¹ V/m² where it is small.", "Where the asymmetry is near 1, Vzz's sign and axis say little."]}, "run_times": {"this_property": ["r²SCAN single point with electric field gradients, 2 runs (14 atoms): 15 s (392 k-points) and 22 s (810 k-points) on 16 vCPUs (AMD EPYC).", "r²SCAN single point (14 atoms, 392 k-points): 22 s on 16 vCPUs (AMD EPYC).", "Together these used 16 vCPU-minutes."]}}